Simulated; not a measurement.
{"formula": "K3AuSe13", "space_group": "P2/c", "property": "Mössbauer parameters", "of": {"nucleus": "197Au"}, "method": {"name": "r²SCAN+rVV10", "program": "dft", "known_error": "Those of linear gold(I) were 11 to 38% too small, and those of square-planar gold(III) up to 1.9 mm/s off, most of all where the measured one is near zero."}, "notes": ["Spin–orbit coupling is left out, which can move the gradients at and beside Au. In our tests it moved some heavy elements' by next to nothing, and Bi's in Bi₂Se₃ by over half."], "caution": "The crystal's structure or ground state is in some doubt; see the notes after the results.", "values": {"sites": {"Au": {"isomer_shift_mm_per_s": null, "quadrupole_splitting_mm_per_s": 1.67, "Vzz_1e21_V_per_m2": 15.7, "asymmetry": 0.12, "Vzz_axis": "at 88° to its shortest bond (to Se)"}}}, "structure": {"cell": {"a": 14.869, "b": 4.859, "c": 13.544, "beta": 94.07}, "sites": [["K", "2e", 0, 0.3277, 0.25], ["K", "4g", 0.2778, 0.299, 0.1615], ["Au", "2b", 0.5, 0.5, 0], ["Se", "2f", 0.5, 0.9052, 0.25], ["Se", "4g", 0.0684, 0.1737, 0.5834], ["Se", "4g", 0.1447, 0.422, 0.4638], ["Se", "4g", 0.1517, 0.1959, 0.7377], ["Se", "4g", 0.2648, 0.1307, 0.4198], ["Se", "4g", 0.3786, 0.1881, 0.5489], ["Se", "4g", 0.4113, 0.3889, 0.8411]], "relaxed_in": "r²SCAN+rVV10", "starting_structure": "a measured one from the Crystallography Open Database"}, "ground_state": {"method": "r²SCAN+rVV10", "program": "dft", "energy_above_hull_meV_per_atom": 0, "magnetic_order": "none"}, "notes_on_the_results": {"notes": ["The parameters are for atoms at rest. Velocities are for the γ ray of 77.3 keV. The splitting has the sign of eQVzz, for the ground level's tabulated quadrupole moment Q of +547 mb (Stone, IAEA, INDC(NDS)-0833, 2021).", "At Au the isomer shift comes out as +1.42 mm/s.", "By Löwdin's projections in the DFT code, Au's d orbitals hold 9.49 electrons, and dxy + dx²−y² − (dxz + dyz)/2 − dz² is −0.38, with z along the axis of Vzz. These counts move charge from anions to cations, so they compare only between sites with like neighbours, and to about 0.03 electron. A positive imbalance makes Vzz more positive, but uneven p orbitals, which aren't counted, often outweigh it.", "The isomer shift is against a source in Pt, from the density at the nucleus by a straight line that is fitted to the measured shifts of 12 sites. It misses those by nearly a fifth of their range, so the shift isn't given as a value.", "The remaining notes are on the crystal's structure and ground state.", "At its size, the gap in r²SCAN+rVV10 is typically 20 to 40% too narrow, by our tests, and can be under half the real one."]}, "run_times": {"this_property": ["r²SCAN+rVV10 single point with electric field gradients (34 atoms, 48 k-points): 25 s on 16 vCPUs (Intel Xeon).", "r²SCAN+rVV10 single point (34 atoms, 48 k-points): 52 s on 16 vCPUs (AMD EPYC).", "Together these used 21 vCPU-minutes."]}}